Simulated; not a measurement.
{"formula": "OsAsS", "space_group": "P2_1/c", "property": "orbital make-up of the electronic states", "method": {"name": "r²SCAN, with Löwdin's projections of the states", "program": "our DFT code", "known_error": "In our tests on 61 crystals, our DFT code and VASP agreed within 0.05 eV on a centre and 1 point on a share nine times in ten, but another choice of orbitals often changes a share by 10 to 60% of itself, and typically moves a centre by 0.1 eV, or by 0.3 for an early metal's d and 0.7 for a metal's p."}, "notes": ["Our DFT code projects the states on free atoms' orbitals, made orthogonal by Löwdin's method, and our own script averages over energy, so counts and shares are approximate.", "A shell's centre is the mean energy of the middle 80% of its filled states, over all its element's atoms, and its marks are the means around their 10% and 90% points. Its count includes its share of the bonds, so a formally empty shell has one too.", "Energies are from the valence-band top, and states are counted down to −12 eV, or −17 for As 4s, As 4p and S 3p. A shell may have gaps between its marks, so its centre is a mean and needn't be a level. Weight in a distant band can pull a mark far out, and the centre too.", "The shares of the highest filled and the lowest empty state are means over any states that are degenerate with them. Those within 0.3 eV can differ, since a flatter band nearby can outweigh that state.", "The rest of the states lies in shells that aren't named, such as most elements' outer s, or in no orbital, as between the atoms. Most metals' empty p shells aren't projected on, so their neighbours' counts and shares take in part of that weight.", "These states are calculated without spin–orbit coupling, which would split Os 5d.", "The remaining notes are on the crystal's structure and ground state.", "The gap in r²SCAN is typically 20 to 30% too narrow, by our tests.", "With spin–orbit coupling a gap in r²SCAN is usually too narrow, so it needn't be nearer the real one than the gap without."], "structure": {"cell": {"a": 5.95, "b": 5.917, "c": 5.996, "beta": 111.15}, "sites": [["Os", "4e", 0.2166, 0.0053, 0.204], ["As", "4e", 0.3506, 0.6268, 0.1264], ["S", "4e", 0.1562, 0.1272, 0.8147]], "relaxed_in": "r²SCAN", "starting_structure": "a calculated one from the Materials Project"}, "values": {"filled_shells": {"Os 5d": {"electrons_per_atom": 6.9, "centre_eV": -2.68, "lower_mark_eV": -6.3, "upper_mark_eV": -0.6}, "As 4s": {"electrons_per_atom": 1.7, "centre_eV": -10.85, "lower_mark_eV": -13.2, "upper_mark_eV": -6.0}, "As 4p": {"electrons_per_atom": 3.3, "centre_eV": -3.51, "lower_mark_eV": -7.8, "upper_mark_eV": -1.0}, "S 3p": {"electrons_per_atom": 4.2, "centre_eV": -5.08, "lower_mark_eV": -7.7, "upper_mark_eV": -1.6}}, "shares_within_0.3_eV_of_the_valence_band_top_percent": {"Os 5d": 73, "As 4p": 11, "S 3p": 9, "As 4s": 1, "the rest": 5}, "shares_within_0.3_eV_of_the_conduction_band_bottom_percent": {"Os 5d": 59, "S 3p": 27, "As 4p": 9, "As 4s": 2, "the rest": 4}, "shares_of_the_highest_filled_state_percent": {"Os 5d": 72, "As 4p": 12, "S 3p": 12, "As 4s": 1, "the rest": 4}, "shares_of_the_lowest_empty_state_percent": {"Os 5d": 52, "S 3p": 32, "As 4p": 14, "the rest": 2}}, "ground_state": {"method": "r²SCAN", "program": "our DFT code", "energy_above_hull_meV_per_atom": 0, "magnetic_order": "none"}, "run_times": {"this_property": ["Our DFT code, r²SCAN single point with density of states (12 atoms, 5×5×5 k-mesh, 10×10×10 k-mesh for the density of states): 67 s on 16 vCPUs (Intel Xeon)."]}}